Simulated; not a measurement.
{"formula": "BaCoGa3", "space_group": "Pm-3m", "property": "relaxed structure and formation energy", "method": {"name": "r²SCAN", "program": "dft", "known_error": "On magnetic metals in our tests, it missed measured formation enthalpies by 0.08 eV per atom and volumes by 2% on average. Its competing phases and elements may have used any of our builds. Put on one zero, their energies agreed within 0.13 meV per atom in nine of ten, but about one magnetic run in fifty ended in another state."}, "notes": ["A learned potential took the relaxation's first steps, and DFT finished it. No distortion of lower symmetry was looked for, except any that an order of spins or orbitals brings, so the crystal may be unstable against one.", "The hull is built from a list of measured and predicted phases of these elements, in the same method. Most of those were relaxed by a learned potential and then loosely by DFT, which in a few left the potential's cell as it was.", "In our tests the cohesive energies of 22 transition metals missed by 0.4 eV per atom on average, and a compound carries its elements' errors in proportion.", "The states at the Fermi level are averaged over about 0.1 eV.", "The formation energy is relative to bcc Ba, ferromagnetic fcc Co (lower in r²SCAN than its usual form) and α-Ga.", "Our list of phases has no other structure of this formula, so none was compared.", "r²SCAN puts the magnetic metals Cr, Fe and Co too low in energy beside many of their compounds, so one that has been made can seem unstable, most of all where that element is among its competing phases. In our tests, the formation energies of CoSb, Co₂P, Zr₂Co, HfCo₂, FeGe, FeSi and Cr₃Si lay about 0.1 to 0.2 eV per atom above measured ones, but those of Pt's alloys with Cr or Fe (CrPt₃, FePt, FePt₃ and Fe₃Pt) lay about as far below."], "caution": "Some of these results are doubtful; see the notes after them.", "structure": {"cell": {"a": 4.681}, "sites": [["Ba", "1a", 0, 0, 0], ["Co", "1b", 0.5, 0.5, 0.5], ["Ga", "3c", 0, 0.5, 0.5]], "relaxed_in": "r²SCAN", "before_relaxation": {"source": "a calculated one from the Alexandria database", "space_group": "Pm-3m", "cell": {"a": 4.726}, "sites": [["Ba", "1a", 0, 0, 0], ["Co", "1b", 0.5, 0.5, 0.5], ["Ga", "3c", 0, 0.5, 0.5]]}}, "values": {"formation_energy_eV_per_atom": -0.331, "energy_above_hull_meV_per_atom": 96, "cohesive_energy_eV_per_atom": 3.39, "band_gap_eV": 0.0, "states_at_fermi_level_per_eV_per_atom": 0.22, "unenhanced_sommerfeld_coefficient_mJ_per_K2_per_mol_of_atoms": 0.51, "density_g_per_cm3": 6.56, "volume_Å3_per_atom": 20.52, "magnetic_order": "antiferromagnetic", "kind_of_order_is_decided_in_this_method": true, "net_moment_μB_per_formula_unit": 0.0, "dimensions_of_bonding": 3, "is_polar": false, "nearest_neighbours_Å": {"Co–Ga": 2.34, "Ba–Ga": 3.31}, "neighbours": {"Ba": "12 Ga at 3.31 Å [cuboctahedron]", "Co": "6 Ga at 2.34 Å [octahedron]", "Ga": "2 Co at 2.34 Å (180° apart), 4 Ba at 3.31 Å and 8 Ga at 3.31 Å"}, "lowest_mixture_of_other_formulas": [{"formula": "BaGa4", "space_group": "I4/mmm", "share_of_atoms": 0.5, "formation_energy_eV_per_atom": -0.509, "structure_is_from": "the Materials Project"}, {"formula": "BaGa2", "space_group": "P6/mmm", "share_of_atoms": 0.3, "formation_energy_eV_per_atom": -0.577, "structure_is_from": "the Materials Project"}, {"formula": "Co", "share_of_atoms": 0.2}], "energy_above_that_mixture_meV_per_atom": 96}, "notes_on_the_results": {"notes": ["The relaxed crystal is itself among the listed phases, one from Alexandria.", "Only some starts reach its moments, and DFT often gives such a metal moments that the real one lacks, so this one's may not be real.", "Its electrons could fill whole bands, but these overlap the next by at least 0.76 eV."]}, "run_times": {"relaxation_and_ground_state": ["The learned potential PET-OMat, first guess at the structure, which DFT may not use (5 atoms): 12 s on 4 vCPUs (AMD EPYC).", "r²SCAN single point, 11 runs: from 5 s (5 atoms, 500 k-points, light settings) to 15 s (10 atoms, 250 k-points, spin-polarised, light settings) on 4 vCPUs (AMD EPYC), summing to 90 s.", "r²SCAN single point (10 atoms, 432 k-points, spin-polarised): 12 s on 16 vCPUs (AMD EPYC).", "r²SCAN relaxation, 2 runs (5 atoms, 500 k-points): 6 s (2 steps) and 8 s (4 steps) on 4 vCPUs (AMD EPYC).", "r²SCAN single point with band energies (10 atoms, 432 k-points, bands at 121 k-points, spin-polarised): 27 s on 16 vCPUs (AMD EPYC).", "Together these used 18 vCPU-minutes."]}}